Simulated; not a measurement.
{"formula": "HgCr2Se4", "space_group": "Fd-3m", "property": "the elastic constants, and the bulk, shear and Young's moduli, in HSE06+D3", "method": {"name": "small strains in HSE06, starting from the crystal as relaxed in HSE06+D3", "program": "dft", "run_in": "HSE06+D3", "in_general": "The crystal is relaxed in HSE06, with D3 dispersion if its ground state is in HSE06+D3 or has layers, chains or molecules, and strained slightly along each independent direction, in its magnetic order. Each cell's atoms are relaxed on a coarse k-mesh, and r²SCAN's change of stress on a fine one corrects for that, except in magnetic, correlated or nearly gapless insulators. The moduli are Hill's means at 0 K. The DFT code relaxes the crystal and each strained cell's atoms, and gives the stresses. Our own scripts combine them and fit the constants.", "caveats": ["Those differ slightly, which adds to the error of any difference between the runs, and can by itself fail a check."]}, "caution": "Some of these results are doubtful; see the notes after them.", "values": {"bulk_modulus_in_HSE06+D3_in_GPa": 83, "shear_modulus_in_HSE06+D3_in_GPa": 29, "Young's_modulus_in_HSE06+D3_in_GPa": 78}, "structure": {"origin_choice": 2, "cell": {"a": 10.645}, "sites": [["Hg", "8a", 0.125, 0.125, 0.125], ["Cr", "16d", 0.5, 0.5, 0.5], ["Se", "32e", 0.2649, 0.2649, 0.2649]], "relaxed_in": "HSE06+D3", "starting_structure": "a calculated one from the Materials Project"}, "notes_on_the_results": {"notes": ["The DFT code strained the relaxed crystal in HSE06+D3. Its largest moment is 2.97 μB. Its stresses are corrected for a coarse k-mesh by runs of r²SCAN+rVV10. r²SCAN has next to no gap there, so that correction is rough.", "Elastic constants in GPa (atoms relaxed under strains of about 2%): C₁₁ = 107, C₁₂ = 71.4, C₄₄ = 40.1.", "A polycrystal, by Hill's mean: bulk modulus 83.2 GPa, shear modulus 28.9 GPa, Young's modulus 77.7 GPa, Poisson's ratio 0.34.", "With 27 k-points on the coarse mesh in place of 16, the bulk and shear moduli are 83.3 and 28.8 GPa, and single strains' stiffnesses move by up to 1%.", "Held at the hybrid's lattice and not its own, and with its atoms relaxed, r²SCAN+rVV10 gives a bulk modulus of 89.9 GPa and a shear modulus of 25.0 GPa."], "on_the_method": {"caveats": ["The DFT code strained the relaxed crystal in HSE06+D3. Its largest moment is 2.97 μB. Its stresses are corrected for a coarse k-mesh by runs of r²SCAN+rVV10.", "r²SCAN has next to no gap there, so that correction is rough.", "With 27 k-points on the coarse mesh in place of 16, the bulk and shear moduli are 83.3 and 28.8 GPa, and single strains' stiffnesses move by up to 1%.", "D3's coefficients change steeply with this crystal's size, which may have given it a false cell, energy, modulus or magnetic order."]}}, "run_times": {"this_calculation": ["r²SCAN+rVV10 relaxation in a fixed cell for the elastic constants, 3 runs (14 atoms, 8×8×8 k-mesh, spin-polarised): from 94 s (3 steps) to 9.6 min (5 steps) on 16 vCPUs (Intel Xeon), summing to 17 min.", "HSE06+D3 relaxation in a fixed cell for the elastic constants, 3 runs (14 atoms, 16 k-points, spin-polarised, 3 steps): 45 s to 1.9 min each on 16 vCPUs, summing to 3.5 min.", "r²SCAN+rVV10 single point for the elastic constants, 5 runs (14 atoms, spin-polarised): from 33 s (16 k-points) to 54 s (3×3×3 k-mesh) on 4 vCPUs (Intel Xeon), summing to 3.9 min.", "r²SCAN+rVV10 single point for the elastic constants, 3 runs (14 atoms, 8×8×8 k-mesh, spin-polarised): 37 s to 2.5 min each on 16 vCPUs, summing to 4.1 min.", "HSE06+D3 single point for the elastic constants, 2 runs (14 atoms, 3×3×3 k-mesh, spin-polarised): 84 to 93 s each on 16 vCPUs (Intel Xeon).", "Together these used 7.6 vCPU-hours."]}}